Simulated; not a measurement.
{"formula": "TlBiPa2O8", "space_group": "I-4", "property": "spin–orbit splittings at the band edges", "method": {"name": "r²SCAN with spin–orbit coupling", "program": "dft", "known_error": "In our tests on 11 semiconductors with no atom heavier than tellurium, r²SCAN's split-off energies were typically 5% under the measured ones (in Carrier and Wei, arXiv:cond-mat/0403409), while its gaps are usually too narrow, and its spin splittings have had only one test against measurement (Sakano et al., arXiv:1205.3005)."}, "notes": ["The bands, and so the gap, were made self-consistent with spin–orbit coupling, with no atom moved.", "Coordinates of k are in the reciprocal axes of the conventional cell.", "The remaining notes are on the crystal's structure and ground state.", "Few compounds of Pa have been made, so a missing competing phase is likelier than usual.", "Where empty 5f levels set the gap, that in r²SCAN can be far narrower than a hybrid functional's, and we haven't tested it against measurement."], "structure": {"cell": {"a": 5.469, "c": 10.9}, "sites": [["Tl", "2a", 0, 0, 0], ["Bi", "2c", 0, 0.5, 0.25], ["Pa", "2b", 0, 0, 0.5], ["Pa", "2d", 0, 0.5, 0.75], ["O", "8g", 0.2057, 0.2278, 0.6406], ["O", "8g", 0.2307, 0.2481, 0.8913]], "relaxed_in": "r²SCAN", "starting_structure": "a calculated one from the Alexandria database"}, "values": {"r²SCAN_gap_without_the_coupling_eV": 1.73, "r²SCAN_gap_with_the_coupling_eV": 1.7, "valence_top_at": "zone-boundary point k = (0.5, 0.5, 0.5)", "conduction_bottom_at": "zone-boundary point k = (0, 0, 1)", "valence_spin_splitting_meV": 25, "conduction_spin_splitting_meV": 0, "conduction_spin_splitting_coefficient_α_eV_Å": 0.09}, "ground_state": {"method": "r²SCAN", "program": "dft", "energy_above_hull_meV_per_atom": 25, "magnetic_order": "none"}, "notes_on_the_results": {"notes": ["Without the coupling, neither edge is a threefold level that lies clear of the other bands, so no split-off energy is given.", "Spins at the valence edge: the band's two branches lie 25 meV apart, with their spins along [0 0 1]. The edge is a valley away from the k-points at which time reversal makes them meet, so it has no linear coefficient. Of such points the band comes nearest to the edge at the zone-boundary point k = (0.5, 0.5, 0), 36 meV lower, near which its branches part by 2αk, with α of 0.07 eV Å along [0 0 1], under 0.05 roughly along [1 0 0], and next to nothing at right angles to both.", "Spins at the conduction edge: the band's two branches lie within 1 meV of each other. Near the zone-boundary point k = (0, 0, 1) they part by 2αk, with a linear coefficient α of 0.09 eV Å across [0 0 1] and next to nothing along it. The spins turn the opposite way to k as k goes round the point, in Dresselhaus's pattern. Their component along any one axis makes up at most 50% of their squared length, with each direction of k weighted by its splitting squared. Rashba's pattern makes up 0% of the spins' squared length, with the same weights."]}, "run_times": {"this_property": ["r²SCAN+SOC single point with band energies (12 atoms, 75 k-points, with a search for the band edges over many further k-points): 37 s on 16 vCPUs (Intel Xeon)."]}}